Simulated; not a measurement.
{"subject": "Diffusion of one Cl adatom on Ni(100)", "series": ["Adatoms on Ni(100), in which the adatom changes", "Cl adatoms on metals' fcc (100) faces, in which the substrate's metal changes"], "substrate": "The cell has Ni₈₀ and one adatom, in 10.05 × 10.05 Å at 90°, and is 23.0 Å high. It was cut from the fcc crystal (a = 3.554 Å in RPBE), with close-packed rows along x, and its lowest 32 atoms are held. In RPBE the slab's moments of over 0.3 μB are all parallel. The clean slab was relaxed in each semilocal method, also from one random shake, which found nothing lower by over 0.02 eV. No other reconstruction was tried, whatever the real face does.", "method": {"RPBE": "Plane-wave PAW in the DFT code, with a cutoff of 420 eV (the middle of a smooth one), 3 × 3 k-points centred on Γ, Gaussian smearing of 0.15 eV extrapolated to zero, and a dipole correction. Spin is collinear, with a free moment. Each site and saddle is converged to 0.03 eV/Å on DFT's own forces, and each saddle's DFT curvature along its path is negative or nearly zero, unless a doubt says otherwise. Forces had an SCF tolerance of 1e-6 eV an atom, which is looser than the default. Each energy had the default, and the program's search for lower electronic states. In a magnetic slab that search keeps the order of the slab's moments.", "r²SCAN+rVV10": "Converged in the same way at its own lattice constant (-2.5%), with a cutoff of 510 eV. Its points began at RPBE's, and it had no search of its own for other sites or paths.", "search": "The learned potential PET-OMat-S v1.0.0, corrected to this case's 9 RPBE points, proposed the structures. From 5 unlike places it found 1 site and traced 1 path between sites. Exchange with the surface's atoms isn't covered. Every energy here is DFT's, but which sites a saddle joins, and the stability of each point in other directions, rest on that corrected potential.", "left_out": "The energies have no zero-point or thermal part, and no spin–orbit coupling. The cell is neutral, and the surface has no defects but those named."}, "known_errors": ["Against 87 measured barriers on flat faces, mostly of metals, r²SCAN+rVV10's median error is 26% (0.08 eV), more often too high than too low, which misses our mark of 20%. Between cases that share an adatom or a substrate and differ by over 0.1 eV, it has the right order in 169 of 186 pairs, with a mean error of 47% of the mean difference. The measurements have errors too, and those of different laboratories sometimes differ severalfold. On the 67 that all three have, the median errors are 25% in r²SCAN+rVV10, 26% in PBEsol and 19% in RPBE.", "Against 26 measured adsorption energies of metal atoms, nearly all on metals, r²SCAN+rVV10's median error is 26% (0.53 eV; always guessing the measured median gives 15%), and it binds too strongly in 21. That misses our mark of 10%.", "A harder search from other starts, begun on another potential, was made for 24 random cases of this sort. It changed none of 31 barriers by over 0.03 eV, and 2 more had a value in only one of the searches. Rearranged structures are only met by chance, and it met one over 0.1 eV below the usual search's lowest in 1 of those cases. In one its lowest site was 1.6 eV (20%) higher.", "In 15 random cases on flat metals, two more layers with a finer k-mesh and more vacuum changed barriers by a mean of 0.01 eV (2% of their mean size) and at most 0.03 eV, and adsorption energies by a mean of 0.04 eV (1% or less of their mean size) and at most 0.14 eV. In 1 case the larger cell gave no barrier. In one more the two cells' lowest sites were unlike structures, 2.8 eV apart.", "In 11 random cases on flat metals, a wider cell changed barriers by a mean of 0.01 eV (3% of their mean size) and at most 0.07 eV, and adsorption energies by a mean of 0.04 eV (1% of their mean size) and at most 0.11 eV. In one more the two cells' lowest sites were unlike structures, 1.1 eV apart."], "meanings": "An adsorption energy is from the clean slab and the free atom, and is negative where the atom binds. A barrier for hopping is the highest saddle on the lowest route that was found from the adatom's lowest site to a copy of it, less that site's energy. A structure counts as rearranged, and not as a site, if an atom of the slab has left its place, or if the adatom lies over 2 Å below where it would touch the slab from above (by covalent radii).", "energies_eV": {"barrier for hopping, in the easiest direction": {"RPBE": 0.122, "r²SCAN+rVV10": 0.297}, "adsorption energy": {"RPBE": -3.349, "r²SCAN+rVV10": -4.265}}, "rates_per_second": {"about": "At 25, 100, 250 and 400 °C, for crossing one copy of that saddle from the site that its barrier counts from, by transition-state theory with no tunnelling or recrossing. Every method takes RPBE's prefactors, which treat the adatom alone, on a held slab, as a quantum harmonic oscillator. The prefactors haven't been checked against measurements, and an error of 0.1 eV in a barrier changes a rate 49-fold at 25 °C and 5.6-fold at 400 °C.", "hopping, in the easiest direction": {"prefactor": "1.4e12, 1.4e12, 1.4e12, 1.4e12 (from vibrations of 2.8, 2.9 and 5.4 THz at the site, and 4.5 and 7.0 THz across the saddle)", "note": "The barrier is under 3 kT from 250 °C in RPBE. The motion is then no longer by separate hops, and the rate is only a scale.", "RPBE": "1.2e10, 3.1e10, 9.3e10, 1.7e11", "r²SCAN+rVV10": "1.3e7, 1.3e8, 1.9e9, 8.4e9"}}, "routes_in_RPBE": {"barrier for hopping, in the easiest direction": "Routes of this height span the whole plane. On the corrected potential one of them has 1 move, of 2.5 Å, and advances by (0.0, -2.5) Å."}, "sites_and_saddles_in_RPBE": {"lowest site": {"place": "a fourfold hollow", "nearest_neighbours_A": "4 Ni at 2.41", "height_over_the_clean_slab's_outermost_atom_A": 1.62, "most_displaced_atom_of_the_slab": "Ni, by 0.07 Å", "adatom's_Bader_charge_e": -0.52, "adatom's_Hirshfeld_moment_muB_along_the_top_layer's": 0.07, "change_in_the_work_function_eV": -0.02, "atoms_around_the_adatom_A": "Cl 0.00 0.00 0.00; Ni 1.29 -1.29 -1.58; Ni 1.29 1.29 -1.58; Ni -1.29 -1.29 -1.58; Ni -1.29 1.29 -1.58; Ni 0.00 0.00 -3.35; Ni 2.51 0.00 -3.34; Ni 0.00 -2.51 -3.34; Ni 0.00 2.51 -3.34; Ni -2.51 0.00 -3.34"}, "saddle of the hop": {"energy_over_the_lowest_site_eV": 0.122, "place": "a bridge", "nearest_neighbours_A": "2 Ni at 2.25", "height_over_the_clean_slab's_outermost_atom_A": 1.94, "most_displaced_atom_of_the_slab": "Ni, by 0.12 Å", "adatom's_Bader_charge_e": -0.51, "adatom's_Hirshfeld_moment_muB_along_the_top_layer's": 0.06, "change_in_the_work_function_eV": 0.17, "adatom's_rough_share_of_the_motion_along_the_path": 0.99, "atoms_around_the_adatom_A": "Cl 0.00 0.00 0.00; Ni -1.31 -0.02 -1.83; Ni 1.31 -0.02 -1.83; Ni -1.26 2.53 -1.96; Ni 1.27 2.53 -1.96; Ni -1.26 -2.57 -1.96; Ni 1.27 -2.57 -1.96; Ni 0.00 1.23 -3.64; Ni 0.00 -1.26 -3.64"}}, "clean_surface": {"work_function_eV": {"RPBE": 4.72, "r²SCAN+rVV10": 5.06}, "top_layer's_d_band_centre_from_the_Fermi_level_eV": {"RPBE": {"Ni": -1.35}}, "largest_Hirshfeld_moment_of_an_atom_muB": {"RPBE": 0.75, "r²SCAN+rVV10": 0.79}}, "free_atom": {"moment_muB": {"RPBE": 1.0, "r²SCAN+rVV10": 1.0}}, "run_times": ["r²SCAN+rVV10 relaxation of a bulk metal in the DFT code (1 atoms): 9 s on 8 vCPUs (AMD EPYC).", "r²SCAN+rVV10 relaxation of a clean slab (80 atoms): 512 s on 16 vCPUs (AMD EPYC).", "RPBE relaxation of a bulk metal in the DFT code (1 atoms): 8 s on 8 vCPUs (AMD EPYC).", "RPBE relaxation of a clean slab, 2 runs (80 atoms): 27 to 224 s each on 16 vCPUs (AMD EPYC).", "search for sites and paths on the learned potential PET-OMat-S v1.0.0 (81 atoms): 39 s on 8 vCPUs (Intel Xeon).", "RPBE single points that steer the search in the DFT code, 2 runs (81 atoms): 15 to 25 s each on one H100.", "search for sites and paths on the learned potential PET-OMat-S v1.0.0, corrected to the DFT points so far, 3 runs (81 atoms): 65 to 107 s each on 8 vCPUs (AMD EPYC, Intel Xeon).", "RPBE points that settle a minimum, and its search for lower states, in the DFT code, 2 runs (81 atoms): 31 to 35 s each on one H100.", "RPBE points that settle a saddle, and its search for lower states, in the DFT code (81 atoms): 30 s on one H100.", "RPBE single point of a clean slab, with the search for lower states, in the DFT code (80 atoms): 217 s on 16 vCPUs (AMD EPYC).", "RPBE states of a free atom in the DFT code (1 atoms): 31 s on 8 vCPUs (AMD EPYC).", "RPBE single points for the adatom's vibrations in the DFT code, 2 runs (81 atoms): 26 to 31 s each on one H100.", "r²SCAN+rVV10 single point of a clean slab, with the search for lower states, in the DFT code (80 atoms): 424 s on 16 vCPUs (AMD EPYC).", "r²SCAN+rVV10 states of a free atom in the DFT code (1 atoms): 708 s on 8 vCPUs (Intel Xeon).", "r²SCAN+rVV10 points that settle a minimum, and its search for lower states, in the DFT code (81 atoms): 49 s on one H100.", "r²SCAN+rVV10 points that settle a saddle, and its search for lower states, in the DFT code (81 atoms): 51 s on one H100."]}